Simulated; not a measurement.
{"formula": "BaSn4Bi2", "space_group": "C2/m", "property": "plasma frequency and Fermi velocity", "method": {"name": "r²SCAN+rVV10", "program": "The DFT code and BoltzTraP2 26.3.1", "known_error": "In our tests on 28 metals, its plasma frequencies missed the measured ones by 13% in the median and were mostly too high, most of all in the magnets Fe and FeSn, at 1.7 and 2.6 times the measured."}, "notes": ["BoltzTraP2 interpolated the bands from 1969 irreducible k-points. The sums over the Fermi surface are at 300 K, without spin–orbit coupling. The plasma frequency is Drude's, unscreened. All electrons are taken to have one mean free path λ, which isn't calculated. Correlations that make electrons heavier are left out."], "structure": {"cell": {"a": 12.633, "b": 4.338, "c": 8.152, "beta": 104.61}, "sites": [["Ba", "2a", 0, 0, 0], ["Sn", "4i", 0.1486, 0, 0.4496], ["Sn", "4i", 0.4405, 0, 0.3188], ["Bi", "4i", 0.255, 0, 0.8462]], "relaxed_in": "r²SCAN+rVV10", "starting_structure": "a calculated one from the Alexandria database"}, "values": {"plasma_frequency_eV": 4.76, "rms_fermi_velocity_1e5_m_per_s": 8.39, "resistivity_times_mean_free_path_1e-16_ohm_m2": 19.8, "lowest_plasma_frequency_eV": 4.56, "highest_plasma_frequency_eV": 5.01, "resistivity_times_mean_free_path_along_best_axis_1e-16_ohm_m2": 17.6, "resistivity_times_mean_free_path_along_worst_axis_1e-16_ohm_m2": 21.8}, "ground_state": {"method": "r²SCAN+rVV10", "program": "dft", "energy_above_hull_meV_per_atom": 140, "magnetic_order": "none"}, "notes_on_the_results": {"notes": ["The plasma frequency is 5.01 eV normal to the ab plane, 4.69 along b and 4.56 along a, with a root mean square of 4.76. On their own k-mesh, these sums have 0.38 states per eV and atom at the Fermi level.", "The resistivity times λ is 17.6 × 10⁻¹⁶ Ω m² at 7° from c, 20.4 along b and 21.8 at 7° from the normal to the bc plane, with a harmonic mean of 19.8."]}, "run_times": {"this_property": ["r²SCAN+rVV10 single point with band energies, 7 runs (7 atoms, 225 k-points): from 10 s (bands at 109 k-points) to 37 s (bands at 1,969 k-points) on 16 vCPUs (AMD EPYC), summing to 2.1 min.", "BoltzTraP2, band interpolation and Boltzmann transport, 4 runs (7 atoms, 5 bands): from 8 s (109 irreducible k-points) to 28 s (1,969 irreducible k-points) on 4 vCPUs (AMD EPYC), summing to 53 s.", "Together these used 38 vCPU-minutes."]}}